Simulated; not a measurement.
{"material": "amorphous As₃₁Sb₁₅Si₁₃Te₄₁", "family": "chalcogenide glasses", "design": {"Ge": 0, "As": 31, "Sb": 15, "Si": 13, "Ga": 0, "chalcogens": {"Te": 100}}, "nominal_atomic_percent": {"As": 31, "Sb": 15, "Si": 13, "Te": 41.0}, "method": "A learned potential (a NEP fitted to r²SCAN-D3) cooled 16 melts of about 400 atoms from 1400 K at 0.5 K/ps in LAMMPS. The melts were cooled under 0.1 GPa, which was then released. The densities and neighbours are the potential's, at 300 K, over the 16 that stayed amorphous. The mean coordination counts an atom's neighbours, which lie within 1.18 times the sum of the covalent radii. The neighbours are counted in the same way. The rest are means over small cells, which the potential quenched faster. r²SCAN-D3 in the DFT code relaxed the atoms without spin, in a cell whose volume the potential had set, and HSE06 was run on the result. A gap lies between a cell's highest filled and lowest empty levels at Γ. The gap without tail states leaves about four orbitals per hundred atoms out of each band. The formation energy is from the elements' crystals, with no correction. The quench is many orders of magnitude faster than any real melt's, and the glass has no hydrogen or pores, so a deposited film may be denser or lighter. This composition may crystallise or unmix when it is really melted. In tests r²SCAN-D3 lowered the potential's resting cells by 20 to 75 meV/atom, so the potential's structures are approximate. No glass with Sb and without Ge was compared with measurements. In such selenides this potential has given Sb four Se at 2.72 Å, where measured Ge–Ga–Sb–Se glasses have three at 2.58 Å, so this network may be its artefact.", "check_against_measurements": {"summary": "This method's density was compared with 44 bulk chalcogenide glasses. It was 5% low on average and 12% low at worst, and a change between any two was off by 4.4% (root mean square). Between like glasses of one series it did no better than keeping the volume of an atom constant. The error follows the composition, for a reason that is unchecked. Ge–As–Se glasses with at most 25% Ge and at least 60% Se were 6 to 10% too light and GeS₂ 12%, while selenides with 33 to 40% Ge were within 2%, glasses with Ga within about 3%, and tellurides 0 to 5% too light. The number density is the same quantity over the known mean mass, so it has the same errors. No deposited film was compared, and nor was any gap, formation energy or coordination number.", "properties": {"density": {"bar": "met", "least_change_taken_as_resolved": "13%"}, "number density": {"bar": "met", "least_change_taken_as_resolved": "13%"}}}, "density_g_per_cm3": {"mean": 5.091, "standard_error": 0.009}, "atoms_per_nm3": {"mean": 31.457, "standard_error": 0.053}, "mean_coordination": {"mean": 2.862, "standard_error": 0.006}, "formation_energy_ev_per_atom": {"mean": 0.051, "standard_error": 0.005}, "r2scan_gap_ev": {"mean": 0.541, "standard_error": 0.1}, "r2scan_gap_without_tail_states_ev": {"mean": 1.116, "standard_error": 0.032}, "hse06_gap_ev": {"mean": 0.771, "standard_error": 0.119}, "hse06_gap_without_tail_states_ev": {"mean": 1.434, "standard_error": 0.032}, "each_glass_density_g_per_cm3": [5.085, 5.063, 5.163, 5.083, 5.118, 5.069, 5.086, 5.018, 5.135, 5.117, 5.065, 5.069, 5.079, 5.078, 5.118, 5.107], "neighbours": {"As": {"As": {"number": 1.209, "distance_angstrom": 2.51}, "Sb": {"number": 0.35, "distance_angstrom": 2.748}, "Si": {"number": 0.822, "distance_angstrom": 2.399}, "Te": {"number": 0.666, "distance_angstrom": 2.677}}, "Sb": {"As": {"number": 0.723, "distance_angstrom": 2.748}, "Sb": {"number": 0.179, "distance_angstrom": 2.999}, "Si": {"number": 0.043, "distance_angstrom": 2.639}, "Te": {"number": 2.458, "distance_angstrom": 2.934}}, "Si": {"As": {"number": 1.959, "distance_angstrom": 2.399}, "Sb": {"number": 0.049, "distance_angstrom": 2.639}, "Si": {"number": 0.137, "distance_angstrom": 2.361}, "Te": {"number": 1.855, "distance_angstrom": 2.549}}, "Te": {"As": {"number": 0.504, "distance_angstrom": 2.677}, "Sb": {"number": 0.899, "distance_angstrom": 2.934}, "Si": {"number": 0.588, "distance_angstrom": 2.549}, "Te": {"number": 0.173, "distance_angstrom": 2.932}}}, "small_cells": {"asked": 6, "relaxed": 6, "with_hse06": 6, "whose_relaxation_ended_early": 0, "with_crystalline_order": 0}, "run_times": ["a learned potential's quench at 0.5 K/ps in LAMMPS, 4 melts to a run, 4 runs (400 atoms): 4,798 to 4,850 s each on 4 vCPUs (AMD EPYC).", "a learned potential's quench of 6 small cells in LAMMPS (78 atoms): 262 s on 4 vCPUs (AMD EPYC).", "r²SCAN-D3 relaxation, 6 runs (78 to 83 atoms): 118 to 319 s each on 16 vCPUs (AMD EPYC).", "r²SCAN-D3 single point, 6 runs (78 to 83 atoms): 8 to 22 s each on 16 vCPUs (AMD EPYC, Intel Xeon).", "HSE06 single point, 6 runs (78 to 83 atoms): 31 to 44 s each on 16 vCPUs (AMD EPYC)."]}